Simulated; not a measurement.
{"formula": "HgBeS2", "space_group": "I-42d", "property": "large polarons", "method": {"name": "r²SCAN, by Fröhlich's model and Feynman's solution of it, from the band masses, the Born charges and the vibrations at Γ", "program": "dft", "known_error": "In our tests on six simple semiconductors and halides, the electrons' coupling lay within 20% of the value that follows from measurements in five (listed by Devreese, arXiv:cond-mat/0004497) and was half of it in CuCl (whose measured phonon we took from memory), and holes, edges of d or f bands and compounds of Pb, Bi or Po weren't tested."}, "notes": ["Spin–orbit coupling is left out. Where an edge is made of the levels of Hg, other than s levels, it can change that carrier's mass severalfold, and the other values change with the mass.", "Masses are in electron masses, at the polar phonons' energy from each band edge, and α is the Fröhlich coupling. The model leaves out short-range forces, which can trap a carrier whatever its α.", "The remaining notes are on the crystal's structure and ground state.", "The gap in r²SCAN is typically 20 to 30% too narrow, by our tests."], "structure": {"cell": {"a": 5.481, "c": 10.228}, "sites": [["Hg", "4a", 0, 0, 0], ["Be", "4b", 0, 0, 0.5], ["S", "8d", 0.3182, 0.25, 0.125]], "relaxed_in": "r²SCAN", "starting_structure": "a calculated one from the Alexandria database"}, "values": {"electron_frohlich_coupling": 1.0, "electron_polaron_binding_meV": 27, "electron_polaron_mass_m_e": 0.3, "hole_frohlich_coupling": 1.6, "hole_polaron_binding_meV": 44, "hole_polaron_mass_m_e": 1.0, "mean_longitudinal_polar_phonon_meV": 26}, "ground_state": {"method": "r²SCAN", "program": "dft", "energy_above_hull_meV_per_atom": 45, "magnetic_order": "none"}, "notes_on_the_results": {"notes": ["ε∞ is 6.67 and ε₀ is 14.9, and 1/ε∞ − 1/ε₀, as a mean over directions, is 0.0819. The longitudinal polar modes that screen most lie between 10 and 70 meV. One mean stands for them only roughly.", "Electrons, at Γ: the conductivity mass is 0.25, and α uses ⟨√m⟩² = 0.25. Summed over the polar modes, α is 1.00, and with a mean phonon of 26 meV the length √(ħ/2mω) is 24.3 Å. The polaron is bound by 26.7 meV, and its mass is 0.30.", "Holes, at Γ: the conductivity mass is 0.70, and α uses ⟨√m⟩² = 0.68. Summed over the polar modes, α is 1.60, and with a mean phonon of 27 meV the length √(ħ/2mω) is 14.4 Å. The polaron is bound by 43.9 meV, and its mass is 1.0. With the band's anisotropy, the coupling adds to the polaron's mass, to first order, as α = 1.92 would in a round band. By direction and band, the masses run from about 0.27 to 1.0 or more, so one mass stands for them only roughly.", "Each band within 0.12 eV of an edge is calculated out to 0.4 Å⁻¹ from it, and interpolated smoothly between the calculated directions. The conductivity mass is from the carriers' mean squared speed in those bands, by Boltzmann's weights. Their kT is set to two fifths of the phonons' energy, so that a parabolic band's current would be carried at that energy.", "For the coupling and the range of masses, a band is taken as a parabola in each direction, which understates α and the polaron's mass where it flattens further out. Where it doesn't reach the phonons' energy, the parabola is fitted where it comes nearest to that, and is rough. In the coupling, a split-off band counts by its Boltzmann factor at 300 K, or is left out if it's over 0.04 eV away and flat in some direction. A polaron's mass is the conductivity mass times the factor that Feynman's whole solution gives for the ellipsoid that best fits its band."]}, "run_times": {"this_property": ["r²SCAN DFPT Γ-point phonons, permittivity and Born charges with their ground state (8 atoms, 5×5×5 k-mesh, further k-points of its own for the field's response): 23 s on 16 vCPUs (AMD EPYC).", "r²SCAN DFPT Γ-point phonons with their ground state (8 atoms, 432 k-points): 28 s on 16 vCPUs (AMD EPYC).", "r²SCAN single point with band energies (8 atoms, 75 k-points, bands at 49 k-points): 8 s on 4 vCPUs (AMD EPYC).", "Together these used 14 vCPU-minutes."]}}